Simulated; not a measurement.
{"formula": "In6MoO12", "space_group": "R-3", "property": "surface energy and band edges", "of": {"face": "(0 0 0 1)", "termination": "3 O, with 3 O at 0.51 Å and 3 In at 0.86 Å beneath it as cut"}, "method": {"name": "r²SCAN on a slab, with HSE06 for the band edges that are marked so", "program": "dft", "known_error": "In our tests on ten faces, ionisation energies were on average 0.4 eV off in HSE06 and 0.8 in r²SCAN, and up to 1.1 and 1.7 too low (MgO), and seven faces' affinities 0.3 and 0.4 eV off on average, and up to 0.9 and 1.2; the surface energy is untested."}, "notes": ["The band edges are the crystal's own, and leave out the face's states in the gap.", "The cut breaks 15.3 In–O (2.21 to 2.25 Å) bonds per nm², for the two new faces together.", "The slab is bare and stoichiometric. A learned potential (PET-OMat) chose its cut and starting positions, from which r²SCAN relaxed it, with its middle held. A reconstruction may have been missed.", "The remaining notes are on the crystal's structure and ground state.", "The gap in r²SCAN is typically 20 to 30% too narrow, by our tests."], "values": {"surface_energy_J_per_m2": 0.72, "ionisation_energy_eV": 7.26, "electron_affinity_eV": 4.54, "ionisation_energy_hse06_eV": 8.0, "electron_affinity_hse06_eV": 4.33, "gap_at_face_eV": 2.4, "filled_surface_states_above_valence_top_eV": 0.13, "empty_surface_states_below_conduction_bottom_eV": 0.18, "tensile_surface_stress_averaged_over_directions_N_per_m": 2.8, "outer_atoms_move_out_from_slab_middle_A": {"O": 0.02}}, "structure": {"cell": {"a": 9.508, "c": 8.951}, "sites": [["In", "18f", 0.0336, 0.2497, 0.6445], ["Mo", "3a", 0, 0, 0], ["O", "18f", 0.0172, 0.1768, 0.8814], ["O", "18f", 0.0195, 0.2187, 0.3946]], "relaxed_in": "r²SCAN", "starting_structure": "a calculated one from the Alexandria database", "slab": {"atoms": 114, "thickness_A": 17.9, "surface_cell": {"a": 9.51, "b": 9.51, "gamma": 60.0}}}, "ground_state": {"method": "r²SCAN", "program": "dft", "energy_above_hull_meV_per_atom": 32, "magnetic_order": "none"}, "run_times": {"this_property": ["The learned potential PET-OMat, first guess at the structure, which DFT may not use (19 atoms): 14 s on 4 vCPUs (AMD EPYC).", "The learned potential PET-OMat, screening and relaxations of candidate slabs, 3 runs (at most 128 atoms): from 2.5 min (1 face) to 6.2 min (14 faces) on 16 vCPUs (AMD EPYC), summing to 12 min.", "r²SCAN relaxation in a fixed cell, 6 runs (cell with vacuum): from 14 s (38 atoms, 9 k-points, 5 steps) to 77 s (95 atoms, 6 k-points, 8 steps) on 16 vCPUs (AMD EPYC), summing to 3.6 min.", "r²SCAN single point, 8 runs (cell with vacuum): from 16 s (76 atoms, 4 k-points) to 52 s (95 atoms, 12 k-points) on 16 vCPUs (AMD EPYC), summing to 3.5 min.", "r²SCAN single point, 4 runs: from 14 s (19 atoms, 4×4×4 k-mesh) to 31 s (38 atoms, 4 k-points, cell with vacuum) on 4 vCPUs (AMD EPYC), summing to 86 s.", "r²SCAN single point with band energies, 3 runs (cell with vacuum): from 49 s (114 atoms, 9 k-points, bands at 6 k-points) to 93 s (95 atoms, 12 k-points, bands at 20 k-points) on 16 vCPUs (AMD EPYC), summing to 3.3 min.", "r²SCAN single point with band energies (19 atoms, 54 k-points, bands at 1 k-point): 16 s on 4 vCPUs (AMD EPYC).", "HSE06 single point with band energies (19 atoms, 54 k-points, bands at 3 k-points): 61 s on 16 vCPUs (Intel Xeon).", "HSE06 single point, 3 runs (4 k-points, cell with vacuum): from 3.2 min (38 atoms) to 16 min (76 atoms) on 16 vCPUs (AMD EPYC), summing to 27 min.", "Together these used 14 vCPU-hours.", "These runs were for 3 cuts of its faces together."]}}